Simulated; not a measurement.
{"formula": "AuZrTe2", "space_group": "Amm2", "property": "optical response and colour of a metal", "method": {"name": "r²SCAN+rVV10", "program": "dft", "known_error": "In our tests on 21 metals, its reflectance near 633 nm missed the measured one by 4 percentage points in the median, but by 19 to 28 in copper, TiN and AuAl₂, and in an earlier test by 38 in VN."}, "notes": ["The spectrum is that of independent particles, without local fields or spin–orbit coupling. The free electrons' damping isn't calculated, but taken as 0.1 eV. The transitions between bands are smeared by 0.1 eV, and their lifetimes, which would smooth peaks and dips, are left out.", "A reflectance is a flat surface's at normal incidence, and the colour is that of its mirror reflection in daylight. They and ε are means over polarisations. The film is free-standing and has that mean ε, and the sunlight is AM1.5G. The sphere is far smaller than the wavelength, and a value for a range is a mean over photon energy. The dip is the lowest clear local minimum from 390 to 750 nm, and its place is only rough.", "r²SCAN+rVV10 puts the filled d bands of Au too high, so any transitions from them begin too low, in a true metal by some tenths of an eV.", "The lowest plasmon is taken as the first energy at which ε₁ rises through zero with an ε₂ under 2, or under 5 if that zero is sharp. The strongest peak of energy loss can lie far higher. Over 8 eV ε₁ often grazes zero, so the plasmon can be many eV wide, and another zero could have counted. Its energy hasn't been tested against measurement."], "structure": {"cell": {"a": 4.083, "b": 3.96, "c": 12.057}, "sites": [["Au", "2a", 0, 0, 0], ["Zr", "2b", 0.5, 0, 0.1693], ["Te", "2a", 0, 0, 0.76], ["Te", "2b", 0.5, 0, 0.4848]], "relaxed_in": "r²SCAN+rVV10", "starting_structure": "a calculated one from the Alexandria database"}, "values": {"unscreened_plasma_energy_of_free_electrons_eV": 4.43, "least_unscreened_plasma_energy_over_polarisations_eV": 1.44, "polarisation_of_plasmon_and_onset": "along b", "lowest_plasmon_eV": 16.67, "interband_onset_eV": null, "reflectance_percent": {"450 nm": 42, "550 nm": 40, "633 nm": 43, "650 nm": 45}, "permittivity_at_633_nm": {"ε1": 3.2, "ε2": 13}, "dip_in_reflectance": {"wavelength_nm": 580, "reflectance_percent": 38}, "interband_ε2": {"0.5 eV": 13, "0.75 eV": 12, "1 eV": 14, "1.25 eV": 13, "1.5 eV": 17, "2 eV": 12, "3 eV": 13, "5 eV": 9.6}, "colour_CIELAB": {"L*": 70, "a*": 0, "b*": -2, "C*": 2}, "sunlight_absorbed_by_an_opaque_piece_percent": 50, "daylight_through_a_10_nm_film_percent": 33, "width_of_hyperbolic_range_eV": 0.55, "absorption_of_a_small_sphere_in_water_um2_per_um3": {"400 to 700 nm": 13, "700 to 1350 nm": 6.4}, "mean_interband_ε2_from_800_to_2500_nm": 14}, "ground_state": {"method": "r²SCAN+rVV10", "program": "dft", "energy_above_hull_meV_per_atom": 88, "magnetic_order": "none"}, "notes_on_the_results": {"notes": ["The free electrons' plasma energy is 4.43 eV (5.2 along a, 5.5 along b and 1.4 along c). The plasmon is given for light polarised along b, where the crystal conducts best. That polarisation's ε₁ first rises through zero at 1.55 eV, but with an ε₂ of 15 that is too damped to count as a plasmon. The lowest zero that is sharp, or has little loss, is the plasmon at 16.67 eV.", "Up to 8 eV, the mean ε₂ of the transitions between bands has local peaks of 18 at 1.6 eV, 17 at 2.6 eV and 17 at 3.5 eV. For light polarised along b, the ε₂ of the transitions between bands is already over 1 at 0.3 eV, the lowest energy that is looked at, so no onset is given. A clear window, in which it stays under 1 just above the plasmon, is looked for only where the plasmon lies under 5 eV.", "At 633 nm, depending on the polarisation, it reflects 44% along a, 41% along b and 44% along c, a contrast of 3 points.", "Between 0.5 and 5 eV, a small sphere of it in water absorbs with its most prominent peak at 1.99 eV, where its cross-section for each volume is 14 μm² per μm³ and ε is 1.7 + 10i for the polarisation that absorbs most. By 5 eV that cross-section has risen further, to 55. The sphere's plasmon needs ε₁ near −3.5 and a small ε₂.", "From 0.33 eV to 0.88 eV the crystal is hyperbolic: ε₁ is negative for one polarisation and positive for another, and in both larger in size than ε₂. The loss matters least at 0.39 eV, where ε is −133 + 49i along a, −143 + 57i along b and 12 + 4.1i along c. Its lower end is set by the positive ε₁, and just beyond it ε is 5.3 + 6.0i along c. Its upper end is set by the negative ε₁, and just beyond it ε is −20 + 21i along b."]}, "run_times": {"this_property": ["r²SCAN+rVV10 single point with independent-particle optics (4 atoms, 648 k-points, 324-point k-mesh for the optics, 65 bands, k·p interpolation between the k-points): 37 s on 4 vCPUs (AMD EPYC)."]}}